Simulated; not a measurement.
{"formula": "SrBeHf2N4", "space_group": "Cmcm", "property": "band gap", "method": {"name": "HSE06, without phonons or spin–orbit coupling, but for the values that name the coupling", "program": "dft", "known_error": "In our tests on 150 semiconductors to which it gave 1 to 4 eV, HSE06 missed the measured gap by 0.3 eV on average, and was up to about 1 eV too narrow in ionic ones."}, "notes": ["HSE06's band edges were sought on its k-mesh, at points where the ground state's bands lie at or near their edges, and where its own levels pointed to a narrower gap. So a place that symmetry doesn't fix is usually taken from those bands, and is only rough.", "The change that spin–orbit coupling makes to the gap is from HSE06 made self-consistent with it.", "Coordinates of k are in the reciprocal axes of the conventional cell."], "values": {"band_gap_eV": 1.56, "gap_type": "indirect", "valence_top_at": "Γ", "conduction_bottom_at": "zone-boundary point k = (0, 1, 0)", "least_direct_gap_eV": 1.87, "least_direct_gap_at": "near k = (0, 1, 0.17)", "band_gap_with_spin_orbit_eV": 1.54, "least_direct_gap_with_spin_orbit_eV": 1.88}, "structure": {"cell": {"a": 3.235, "b": 10.961, "c": 10.811}, "sites": [["Sr", "4c", 0, 0.0986, 0.25], ["Be", "4c", 0, 0.824, 0.25], ["Hf", "8f", 0, 0.3651, 0.0547], ["N", "4a", 0, 0, 0], ["N", "4c", 0, 0.4093, 0.25], ["N", "8f", 0, 0.2563, 0.6134]], "relaxed_in": "r²SCAN", "starting_structure": "a calculated one from the Alexandria database"}, "ground_state": {"method": "r²SCAN", "program": "dft", "energy_above_hull_meV_per_atom": 0, "band_gap_eV": 1.0, "band_gap_with_spin_orbit_eV": 0.98, "magnetic_order": "none"}, "run_times": {"this_property": ["HSE06 single point with band energies, 2 runs (16 atoms): 16 s (24 k-points, bands at 1 k-point) and 67 s (96 k-points, bands at 2 k-points) on 16 vCPUs (Intel Xeon).", "HSE06+SOC single point with band energies (16 atoms, 24 k-points, bands at 1 k-point): 2.4 min on 16 vCPUs (Intel Xeon).", "Together these used 61 vCPU-minutes."]}}